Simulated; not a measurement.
{"formula": "La2YCo", "space_group": "Pnma", "property": "Bader charges", "method": {"name": "r²SCAN, with Bader's analysis of the density", "program": "our DFT code", "known_error": "In our tests on over 100 crystals, our DFT code's and VASP's mean charges of an element differed by 0.01 e in the median, and by about 0.3 e at most, in perchlorates, where our DFT code's match a calculation with all the electrons."}, "notes": ["A Bader charge is not an oxidation state: in a salt it's usually smaller, and in an alloy it also counts how the atoms share the space.", "Our own script averages the atoms' charges, and gives any maximum of the density on a bond between two like atoms of a non-metal or metalloid to those atoms.", "Electrons between the atoms, as in an electride, count as an atom's unless the density has a maximum there.", "The remaining notes are on the crystal's structure and ground state.", "r²SCAN puts the magnetic metals Cr, Fe and Co too low in energy beside many of their compounds, so one that has been made can seem unstable, most of all where that element is among its competing phases.", "r²SCAN can give a metal moments that are too large, or that the real one lacks, and can choose the wrong order."], "caution": "The crystal's structure or ground state is in some doubt; see the notes after the results.", "structure": {"cell": {"a": 7.169, "b": 10.189, "c": 6.334}, "sites": [["La", "8d", 0.1687, 0.0738, 0.1792], ["Y", "4c", 0.0427, 0.25, 0.6621], ["Co", "4c", 0.3766, 0.25, 0.4387]], "relaxed_in": "r²SCAN", "starting_structure": "a calculated one from the Alexandria database"}, "values": {"mean_charges_e": {"La": 0.52, "Y": 0.89, "Co": -1.93}, "mean_basin_volumes_Å3": {"La": 31.2, "Y": 25.1, "Co": 28.3}}, "ground_state": {"method": "r²SCAN", "program": "our DFT code", "energy_above_hull_meV_per_atom": 68, "magnetic_order": "antiferromagnetic", "kind_of_order_is_decided_in_this_method": false}, "notes_on_the_results": {"notes": ["The remaining notes are on the crystal's structure and ground state.", "The magnetic order is undecided, since the lowest states are too close to rank with confidence."]}, "run_times": {"this_property": ["Our DFT code, r²SCAN single point with Bader charges (16 atoms, 192 k-points, spin-polarised): 5.9 min on 16 vCPUs (AMD EPYC).", "Our DFT code, r²SCAN single point with Bader charges (16 atoms, 192 k-points, spin-polarised): 11 min on 32 vCPUs (Intel Xeon).", "Together these used 7.5 vCPU-hours."]}}